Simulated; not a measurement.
{"formula": "InAlSb2", "space_group": "I-42d", "property": "point defect", "of": {"defect": "interstitial Sb"}, "method": {"name": "HSE06 supercell at one k-point, with the atoms held where r²SCAN+rVV10 left them after a search in PBEsol, and corrected for its size", "program": "VASP 6.6.1, with our DFT code for the band gap and the permittivities, and pydefect 0.10.1 for the correction", "known_error": "This sort of defect wasn't checked systematically, but donors' levels deeper than 0.1 eV were 0.3 eV from measured ones on average, and anion vacancies' 0.5 eV."}, "notes": ["Charges from +3 to −3 were calculated, in a supercell of 48 atoms whose images lie 11.8 Å apart. There, at one mean-value k-point, away from Γ, VASP relaxed 25 defect structures with PBEsol, and then, with r²SCAN+rVV10, the best at each charge that the defect held. A relaxation stops, often at its first step in the second functional, once it is predicted to gain under 4 meV more in the first or 8 meV in the second, and that gain is counted. One that runs out of steps may have up to 50 meV left. The size correction (after Kumagai and Oba) uses a static permittivity of 13.6 to 13.8 by axis.", "Each charge's spin was chosen in PBEsol, at a k-point that splits degenerate levels, so a higher one may be the true one. Only its likeliest places were calculated, so a lower one may have been missed. Only the nearest neighbours are listed, so longer bonds may be left out.", "The remaining notes are on the crystal's structure and ground state.", "Without spin–orbit coupling, a narrow gap in r²SCAN+rVV10 of a compound of Sb, Te, Hg or Tl can be too wide as well as too narrow.", "With spin–orbit coupling a gap in r²SCAN+rVV10 is usually too narrow, so it needn't be nearer the real one than the gap without."], "caution": "Some of these results are doubtful; see the notes after them.", "values": {"host_band_gap_eV": 1.33, "stable_charges": [3, 1, 0, -1], "further_charges_may_be_stable": true, "transition_levels": [{"charges": "+3/+1", "above_valence_band_eV": 0.18, "below_conduction_band_eV": 1.15}, {"charges": "+1/0", "above_valence_band_eV": 0.47, "below_conduction_band_eV": 0.85}, {"charges": "0/-1", "above_valence_band_eV": 0.9, "below_conduction_band_eV": 0.43}]}, "structure": {"cell": {"a": 6.335, "c": 12.634}, "sites": [["In", "4a", 0, 0, 0], ["Al", "4b", 0, 0, 0.5], ["Sb", "8d", 0.271, 0.25, 0.125]], "relaxed_in": "r²SCAN+rVV10", "starting_structure": "a calculated one from the Alexandria database"}, "ground_state": {"method": "r²SCAN+rVV10", "program": "our DFT code", "energy_above_hull_meV_per_atom": 0, "magnetic_order": "none"}, "notes_on_the_results": {"notes": ["VASP then ran HSE06 on six of the defect's structures and on the perfect cell, with the atoms held. Those are the states that were stable in r²SCAN or might become so, and the hybrid hasn't tested any other charge. The valence-band top is the perfect cell's highest level, moved by r²SCAN's step from its k-point to the true top, and the gap of 1.3 eV is HSE06's by our DFT code. These values leave out spin–orbit coupling, which narrows the ground state's gap by 0.20 eV.", "As the Fermi level rises through the gap, the defect's charge goes from +3 to +1, then 0, then −1. (+3/+1) lies 0.18 eV above the valence-band top and 1.15 eV below the conduction-band bottom. It takes more than one electron at once, but there the charge +2 lies 0.06 eV higher, so near that a negative U isn't shown. (+1/0) lies 0.47 eV above the valence-band top and 0.85 eV below the conduction-band bottom. (0/−1) lies 0.90 eV above the valence-band top and 0.43 eV below the conduction-band bottom.", "Counting from the valence-band top, the study from r²SCAN+rVV10's energies, in the same gap, has (+3/+1) at 0.17 eV; (+1/0) at 0.37 eV; (0/−1) at 0.83 eV.", "At a charge of −1, it has 2 In at 2.69 to 2.96 Å, 1 Al at 2.76 Å and 2 Sb at 2.91 to 3.25 Å, and one Sb atom has moved 1.4 Å away from it. At a charge of 0, with one unpaired electron and 59% of the atoms' spin on two Sb, it has 2 In at 2.73 to 3.06 Å, 1 Al at 2.84 Å and 2 Sb at 2.85 to 3.28 Å, and one Sb atom has moved 1.4 Å away from it. At a charge of +1, it has 2 Al at 2.55 to 3.00 Å and 2 Sb at 2.76 to 2.99 Å, and one Sb atom has moved 1.0 Å away from it. At a charge of +3, it has 2 Al at 2.96 to 3.00 Å, 2 In at 3.05 to 3.09 Å and 6 Sb at 3.13 to 3.20 Å.", "That near the valence-band top, and at so high a charge, (+3/+1) may not lie in the gap at all, given the error of the correction for the cell's size. The search stops at a charge of +3, though the defect has more electrons to lose. So a level may be missing where the Fermi level is low."]}, "run_times": {"this_property": ["Our DFT code, r²SCAN single point, 2 runs (8 atoms): 6 s (36 k-points) and 11 s (147 k-points) on 4 vCPUs (AMD EPYC).", "Our DFT code, r²SCAN single point with band energies, 3 runs (8 atoms): from 6 s (36 k-points, bands at 7 k-points) to 11 s (36 k-points, bands at 39 k-points) on 4 vCPUs (AMD EPYC), summing to 26 s.", "Our DFT code, HSE06 single point with band energies (8 atoms, 75 k-points, bands at 2 k-points): 57 s on 16 vCPUs (AMD EPYC).", "Our DFT code, r²SCAN DFPT Γ-point phonons, permittivity and Born charges with their ground state (8 atoms, 5×5×5 k-mesh, further k-points of its own for the field's response): 41 s on 16 vCPUs (AMD EPYC).", "pydefect, finite-size charge corrections, 34 runs: 2 to 4 s each on 4 vCPUs (AMD EPYC), summing to 79 s.", "Its runs, timed or not, include those on the perfect crystal, and the semilocal search for the defect's structures."]}}